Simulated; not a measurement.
{"material": "amorphous SiO₂/largely crystalline HfO₂ with an oxide layer of 75% Sr and 25% Ti", "family": "dipole layers between amorphous silica and largely crystalline hafnia", "design": {"dopant": "Ti", "codopant": "Sr", "share": 75}, "added_cations_1e14_per_cm2": {"Sr": 5.44, "Ti": 1.81}, "method": "Learned potentials made this structure. NEP89 quenched the two films, and PET-MAD relaxed them, and then, with every mass set to 25 u, melted the middle of the stack at 5000 K, held it at 3200 K for 4.5 ps, cooled it to 1400 K in 9 ps and then to 100 K, and relaxed it. r²SCAN at 500 eV (PAW, Γ point, dipole correction) then relaxed it for up to 12 steps, towards 0.12 eV/Å. Atoms tagged 0 stayed where the potentials put them, and those tagged 2 moved as one body. The undoped stacks' and crystalline oxides' values were calculated beforehand in the DFT code, with the same PAW files. A threshold shift is the vacuum step of a blank, which is the same stack with a layer of HfO₂, less this stack's.", "check_against_measurements": "This method missed its check: for six elements, differences between mean shifts were 0.32 V off, where 0.25 was allowed and predicting no change gives 0.44. That supports a large change's direction, and not its size. The other quantities are unchecked. Measured with Sr alone, in other stacks: the most negative of five caps of unknown dose (Kirsch et al., Applied Physics Letters, 2008), whose shifts were 0.25 to 0.6 V in size (Sivasubramani et al., VLSI Symposium 2007). Measured with Ti alone, in other stacks: about +0.25 V for 1 nm of its oxide (Maeng et al., Applied Physics Letters 96, 082905, 2010).", "limits": "There is no silicon channel, gate metal or fixed charge, and the layer was put at the interface by hand. The potentials have no explicit long-range electrostatics. PET-MAD's energies favour large dipoles more than r²SCAN's do, so it probably exaggerates differences between layers. The slab's free faces can set its gap. The melt's height is fixed by an assumed volume for each oxide, which the added thickness mostly repeats.", "note": "This is one small glass. Its step scatters from glass to glass by 0.6 to 1.2 V, depending on the layer, so only the mean of many is a prediction. A state's shares are as the DFT code divides it among the atoms, and another division would give other shares.", "zero_of_the_shifts": "The blank only adds HfO₂ to HfO₂, which should shift nothing, yet its vacuum step lies 0.26 ± 0.05 V from that of the stack with no layer, for an unknown cause. So the zero of these shifts is unsure by about that much, and those from the blank were mostly more negative than the measured ones.", "threshold_shift_of_all_cells_V": {"mean": -0.927, "standard_error": 0.08, "cells": 128, "mean_from_the_stack_with_no_layer": -0.662}, "r2SCAN": {"vacuum_step_hafnia_less_silica_eV": -0.418, "slab_gap_eV": 2.982, "highest_filled_state_shares": {"O": 0.96, "Si": 0.0, "Hf": 0.04, "Sr": 0.0, "Ti": 0.0}, "lowest_empty_state_shares": {"O": 0.22, "Si": 0.0, "Hf": 0.04, "Sr": 0.02, "Ti": 0.73}, "threshold_shift_V": -0.532, "largest_force_left_eV_per_angstrom": 0.103, "dopants": {"Sr": {"effective_coordination_number": 4.7, "oxygen_bond_angstrom": 2.524, "share_of_its_oxygens_on_Si": 0.44, "share_of_its_oxygens_on_Hf": 0.68}, "Ti": {"effective_coordination_number": 4.36, "oxygen_bond_angstrom": 1.85, "share_of_its_oxygens_on_Si": 0.12, "share_of_its_oxygens_on_Hf": 0.75}}, "Si_O_Si_bridges": 44, "oxygens_on_one_Si": 8, "O_O_bonds": 0}, "structure_from_the_learned_potentials": {"cell_angstrom": [10.5, 10.5, 29.0], "elements": "O O O O Si O O Si O O O Si O O Si O O Si O O O O O O O O O O Si O Si O Si O O Si O Si O O O O Si O Si O O Si O O Si Si Si O O Si O O O O O Si Si O Si Si O Si Si Si O O O O O O O O O O Hf Hf Hf Hf Hf O Hf O O Hf Hf O O O O O O O O Hf O O O Hf Hf O Hf O O Hf Hf O Hf O O Hf O O O O O O Hf O O Hf Hf Hf O O Hf Hf Hf O Hf O O O O O O O O O O Sr Sr Ti O O Sr O O O Sr Sr O Ti O O Sr O", "tags": "010000101011000010001100101101100111011101101010101010001111111000110110212121212221211122121222221122121221111222212111122112112111222211111221111111111111111111", "positions_angstrom": [[1.927, 1.31, 7.654], [7.021, 6.67, 12.077], [3.949, 4.829, 5.883], [0.362, 1.265, 5.534], [1.901, 1.433, 6.022], [4.692, 8.739, 5.399], [5.251, 5.529, 13.694], [2.369, 4.428, 6.013], [1.575, 1.324, 11.995], [0.579, 6.617, 7.457], [3.016, 5.854, 10.006], [7.528, 5.802, 10.799], [9.398, 4.539, 7.234], [5.057, 4.369, 8.084], [8.849, 8.543, 6.079], [2.846, 0.21, 5.507], [8.515, 10.262, 12.57], [0.757, 1.27, 8.771], [10.086, 7.746, 5.358], [2.122, 8.178, 5.878], [8.818, 8.944, 14.977], [7.807, 5.913, 14.472], [7.41, 8.107, 5.446], [7.438, 3.297, 8.46], [5.395, 2.626, 10.191], [5.612, 6.641, 6.693], [4.942, 8.382, 9.895], [1.966, 9.144, 11.665], [5.364, 5.053, 6.653], [10.125, 2.953, 12.266], [8.53, 3.029, 11.81], [6.166, 9.104, 7.517], [8.04, 3.655, 6.982], [1.833, 4.042, 11.519], [0.339, 5.166, 9.592], [8.876, 8.266, 9.304], [9.86, 1.13, 7.966], [9.501, 9.58, 13.66], [8.405, 1.727, 10.802], [0.63, 2.494, 9.809], [2.357, 2.89, 5.46], [10.33, 8.275, 10.111], [6.565, 6.55, 13.652], [6.804, 4.389, 6.172], [0.95, 2.716, 11.374], [1.598, 4.3, 7.469], [3.734, 0.607, 11.04], [5.981, 8.136, 6.21], [6.271, 0.424, 11.399], [1.528, 5.65, 5.258], [5.17, 1.006, 10.343], [9.491, 1.085, 6.379], [6.04, 3.786, 9.208], [8.904, 10.156, 5.927], [3.611, 9.394, 7.705], [0.962, 7.053, 5.94], [8.47, 4.521, 11.143], [8.181, 6.867, 9.779], [8.173, 9.62, 9.962], [1.299, 0.054, 9.699], [6.216, 5.081, 10.193], [7.871, 0.212, 11.143], [0.64, 8.095, 11.502], [8.875, 8.168, 7.653], [4.966, 9.235, 8.596], [0.256, 5.11, 7.972], [1.16, 6.579, 11.681], [1.643, 5.414, 10.573], [3.306, 9.262, 6.106], [2.19, 0.136, 11.025], [5.258, 0.353, 8.923], [8.444, 2.309, 6.159], [2.474, 6.603, 23.679], [6.487, 8.042, 18.69], [2.469, 1.354, 23.682], [2.641, 0.206, 19.98], [5.971, 9.043, 23.738], [2.966, 7.82, 14.229], [4.218, 1.393, 21.728], [1.927, 8.018, 19.345], [9.472, 5.232, 22.208], [4.222, 2.646, 23.312], [0.723, 7.895, 23.31], [4.162, 6.686, 15.221], [7.72, 7.896, 23.31], [9.449, 7.733, 19.723], [0.586, 6.655, 19.65], [3.995, 10.219, 17.614], [7.721, 1.396, 21.727], [0.722, 2.645, 23.311], [7.456, 4.008, 19.688], [2.472, 9.044, 23.742], [3.898, 7.562, 17.108], [0.723, 4.117, 21.922], [0.718, 1.394, 21.726], [2.472, 3.795, 23.74], [9.47, 6.6, 23.68], [7.719, 6.645, 21.725], [2.935, 5.126, 15.423], [2.469, 9.01, 17.803], [5.97, 6.602, 23.68], [9.472, 3.791, 23.733], [0.912, 0.122, 17.76], [2.474, 10.482, 22.213], [8.008, 9.061, 19.598], [5.971, 1.353, 23.682], [5.971, 5.232, 22.209], [4.195, 4.818, 17.834], [5.765, 5.252, 20.046], [4.018, 3.978, 19.619], [5.504, 6.428, 18.241], [7.721, 9.369, 21.922], [5.972, 10.482, 22.212], [9.472, 9.04, 23.733], [5.972, 3.794, 23.737], [2.99, 3.395, 16.555], [4.219, 6.643, 21.723], [5.804, 2.733, 19.585], [7.263, 5.211, 18.047], [3.563, 2.162, 15.173], [3.425, 2.454, 18.43], [4.221, 4.116, 21.922], [4.221, 7.894, 23.31], [6.21, 0.913, 17.495], [6.128, 10.327, 20.081], [7.722, 2.646, 23.311], [9.962, 9.976, 16.473], [10.26, 4.01, 18.015], [4.222, 9.367, 21.923], [8.442, 2.822, 18.37], [0.775, 0.915, 19.628], [4.702, 0.846, 19.131], [9.473, 10.482, 22.21], [0.725, 9.368, 21.923], [2.472, 5.231, 22.21], [7.721, 4.118, 21.921], [1.023, 3.26, 16.51], [6.052, 6.408, 16.304], [8.755, 1.178, 16.135], [6.674, 3.377, 15.906], [0.59, 5.81, 17.826], [9.472, 1.35, 23.683], [0.72, 6.643, 21.725], [9.484, 0.033, 20.087], [1.139, 8.691, 16.235], [9.904, 2.664, 14.674], [0.766, 6.45, 15.419], [7.461, 5.034, 16.128], [8.557, 9.441, 17.694], [9.209, 4.529, 16.218], [2.481, 10.176, 14.482], [0.69, 2.754, 19.168], [10.293, 8.391, 12.856], [2.426, 5.123, 20.112], [4.179, 7.115, 11.584], [5.362, 3.102, 13.757], [0.063, 0.139, 14.354], [7.436, 2.035, 17.026], [5.843, 7.906, 14.162], [7.692, 2.882, 13.14], [6.502, 9.106, 16.361], [9.419, 4.864, 19.925]]}, "structure_after_r2SCAN": {"cell_angstrom": [10.5, 10.5, 29.0], "elements": "O O O O Si O O Si O O O Si O O Si O O Si O O O O O O O O O O Si O Si O Si O O Si O Si O O O O Si O Si O O Si O O Si Si Si O O Si O O O O O Si Si O Si Si O Si Si Si O O O O O O O O O O Hf Hf Hf Hf Hf O Hf O O Hf Hf O O O O O O O O Hf O O O Hf Hf O Hf O O Hf Hf O Hf O O Hf O O O O O O Hf O O Hf Hf Hf O O Hf Hf Hf O Hf O O O O O O O O O O Sr Sr Ti O O Sr O O O Sr Sr O Ti O O Sr O", "tags": "010000101011000010001100101101100111011101101010101010001111111000110110212121212221211122121222221122121221111222212111122112112111222211111221111111111111111111", "positions_angstrom": [[1.927, 1.31, 7.654], [7.045, 6.525, 12.125], [3.949, 4.829, 5.883], [0.362, 1.265, 5.534], [1.901, 1.433, 6.022], [4.692, 8.739, 5.399], [5.145, 5.172, 13.474], [2.369, 4.428, 6.013], [1.524, 1.321, 12.015], [0.579, 6.617, 7.457], [3.122, 5.599, 9.931], [7.556, 5.75, 10.802], [9.398, 4.539, 7.234], [5.057, 4.369, 8.084], [8.849, 8.543, 6.079], [2.846, 0.21, 5.507], [8.509, 10.217, 12.542], [0.757, 1.27, 8.771], [10.086, 7.746, 5.358], [2.122, 8.178, 5.878], [8.585, 8.482, 14.693], [7.655, 5.516, 14.478], [7.41, 8.107, 5.446], [7.438, 3.297, 8.46], [5.406, 2.614, 10.185], [5.612, 6.641, 6.693], [4.915, 8.387, 9.897], [1.911, 9.161, 11.677], [5.364, 5.053, 6.653], [10.05, 2.893, 12.29], [8.475, 2.956, 11.756], [6.166, 9.104, 7.517], [8.04, 3.655, 6.982], [1.76, 4.029, 11.562], [0.355, 5.144, 9.58], [8.902, 8.229, 9.294], [9.86, 1.13, 7.966], [9.377, 9.238, 13.519], [8.416, 1.654, 10.735], [0.611, 2.489, 9.818], [2.357, 2.89, 5.46], [10.414, 8.255, 9.947], [6.453, 6.2, 13.629], [6.804, 4.389, 6.172], [0.888, 2.701, 11.399], [1.598, 4.3, 7.469], [3.715, 0.642, 11.044], [5.981, 8.136, 6.21], [6.256, 0.39, 11.373], [1.528, 5.65, 5.258], [5.156, 0.995, 10.329], [9.491, 1.085, 6.379], [6.037, 3.784, 9.204], [8.904, 10.156, 5.927], [3.611, 9.394, 7.705], [0.962, 7.053, 5.94], [8.476, 4.441, 11.087], [8.228, 6.835, 9.813], [8.172, 9.555, 9.957], [1.309, 0.068, 9.705], [6.23, 5.084, 10.163], [7.859, 0.161, 11.114], [0.678, 8.051, 11.361], [8.875, 8.168, 7.653], [4.966, 9.235, 8.596], [0.256, 5.11, 7.972], [1.347, 6.605, 11.507], [1.711, 5.325, 10.51], [3.306, 9.262, 6.106], [2.166, 0.151, 11.057], [5.245, 0.355, 8.906], [8.444, 2.309, 6.159], [2.128, 5.936, 23.496], [6.154, 7.39, 18.517], [2.124, 0.687, 23.499], [2.329, -0.471, 19.758], [5.626, 8.376, 23.554], [2.884, 7.476, 14.082], [3.873, 0.726, 21.544], [1.55, 7.376, 19.206], [9.127, 4.565, 22.024], [3.876, 1.98, 23.128], [0.377, 7.228, 23.126], [3.896, 6.17, 15.041], [7.375, 7.229, 23.126], [9.08, 7.067, 19.553], [0.216, 6.006, 19.49], [3.614, 9.598, 17.316], [7.375, 0.729, 21.544], [0.376, 1.978, 23.127], [7.112, 3.329, 19.525], [2.127, 8.377, 23.558], [3.591, 6.914, 16.979], [0.378, 3.45, 21.738], [0.372, 0.728, 21.542], [2.126, 3.128, 23.556], [9.125, 5.933, 23.496], [7.373, 5.979, 21.542], [2.691, 4.582, 15.181], [2.118, 8.321, 17.649], [5.624, 5.936, 23.496], [9.126, 3.124, 23.55], [0.613, -0.526, 17.56], [2.128, 9.815, 22.029], [7.655, 8.41, 19.442], [5.626, 0.687, 23.499], [5.626, 4.565, 22.025], [3.855, 4.198, 17.674], [5.432, 4.588, 19.859], [3.681, 3.325, 19.455], [5.187, 5.774, 18.065], [7.376, 8.702, 21.738], [5.626, 9.816, 22.029], [9.127, 8.373, 23.55], [5.627, 3.127, 23.553], [2.74, 2.86, 16.366], [3.874, 5.977, 21.539], [5.476, 2.068, 19.407], [6.952, 4.559, 17.875], [3.387, 1.653, 14.992], [3.111, 1.832, 18.225], [3.876, 3.45, 21.739], [3.876, 7.227, 23.126], [5.845, 0.333, 17.291], [5.751, 9.667, 19.873], [7.376, 1.98, 23.127], [9.649, 9.288, 16.331], [9.94, 3.34, 17.883], [3.876, 8.7, 21.74], [8.111, 2.162, 18.209], [0.447, 0.22, 19.452], [4.35, 0.203, 18.892], [9.128, 9.815, 22.027], [0.38, 8.701, 21.74], [2.126, 4.565, 22.026], [7.376, 3.452, 21.737], [0.776, 2.709, 16.32], [5.715, 5.741, 16.13], [8.41, 0.532, 15.98], [6.386, 2.788, 15.69], [0.267, 5.139, 17.689], [9.126, 0.683, 23.499], [0.375, 5.976, 21.542], [9.145, -0.636, 19.9], [0.743, 7.904, 16.172], [9.637, 2.016, 14.547], [0.374, 5.664, 15.333], [7.185, 4.434, 15.982], [8.22, 8.78, 17.528], [8.92, 3.856, 16.084], [2.412, 9.807, 14.647], [0.374, 2.048, 18.975], [10.133, 8.161, 12.576], [2.081, 4.441, 19.93], [4.189, 6.972, 11.542], [5.134, 2.722, 13.509], [-0.034, -0.358, 14.359], [7.108, 1.435, 16.829], [5.668, 7.508, 14.152], [7.547, 2.737, 13.011], [6.126, 8.566, 16.295], [9.095, 4.192, 19.744]]}, "run_times": ["melt and quench of 2 cells with the learned potential PET-MAD, 64 runs (162 atoms): 2,042 to 5,028 s each on 4 vCPUs (AMD EPYC, Intel Xeon).", "r²SCAN relaxation, 128 runs (162 atoms): 118 to 1,230 s each on 16 vCPUs (AMD EPYC, Intel Xeon).", "HSE06 single point, 4 runs (162 atoms): 370 to 527 s each on 16 vCPUs (AMD EPYC)."]}